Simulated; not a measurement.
{"formula": "SrGeO3", "space_group": "Pm-3m", "property": "the thermal expansion, the Grüneisen parameter, and the volume and bulk modulus when warm", "method": {"name": "quasi-harmonic phonons, starting from the crystal as relaxed in r²SCAN", "program": "The DFT code; the learned potential PET-OMAD; the learned potential PET-MAD; the learned potential PET-OMat", "settings": {"functional": "PBEsol", "axes": false}, "run_in": "PBEsol", "in_general": "Phonons at a few wavevectors are calculated with the crystal pulled and pushed, after relaxing it in the chosen functional. Grüneisen's relation gives the expansion, at the volume of 0 K. Further anharmonicity and magnetic disorder are left out. For 50 simple crystals at 300 K, PBEsol and r²SCAN were typically 5–10% off measurement, and one time in ten a quarter off (Adachi, 2009; Corruccini and Gniewek, 1961; others). The DFT code gives the forces and stresses. Our own scripts take the compliance and the phonons by finite differences, and sum over the modes. Learned potentials, on structures that they relaxed, usually guide the choice of wavevectors and swelling."}, "structure": {"cell": {"a": 3.803}, "sites": [["Sr", "1a", 0, 0, 0], ["Ge", "1b", 0.5, 0.5, 0.5], ["O", "3c", 0, 0.5, 0.5]], "relaxed_in": "r²SCAN", "starting_structure": "a measured one from the Crystallography Open Database"}, "values": {"mean_linear_thermal_expansion_at_300_K_by_PBEsol_in_10⁻⁶/K": null, "mean_linear_thermal_expansion_from_300_to_1000_K_by_PBEsol_in_10⁻⁶/K": null, "mean_Grüneisen_parameter_at_300_K_by_PBEsol": null, "thermal_pressure_coefficient_at_300_K_by_PBEsol_in_MPa/K": null, "Reuss_bulk_modulus_at_300_K_by_PBEsol_in_GPa": null, "heat_capacity_at_constant_pressure_at_300_K_by_PBEsol_in_J/(K·mol_of_atoms)": null, "volume_at_300_K_with_vibrations_by_PBEsol_in_Å³_per_atom": null, "mean_linear_thermal_expansion_at_300_K_in_the_full_quasi-harmonic_approximation_by_PBEsol_in_10⁻⁶/K": null, "share_of_the_positive_part_of_the_expansion_at_300_K_that_modes_with_a_negative_Grüneisen_parameter_cancel_by_PBEsol_in_%": null}, "notes_on_the_results": {"notes": ["Thermal expansion, quasi-harmonic to first order, in the DFT code with PBEsol, after relaxing the crystal again in that method, to 11.00 Å³ per atom. There is no quasi-harmonic expansion, since the crystal is unstable near the volume that zero-point motion gives it, with an imaginary mode of 78i cm⁻¹ at q = (1/2, 1/2, 1/4), which has 100% of its kinetic energy on O. Here q is in the reciprocal axes of the conventional cell."]}, "run_times": {"this_calculation": ["PBEsol single point, 23 runs: from 3 s (5 atoms, 256 k-points) to 52 s (20 atoms, 120 k-points) on 4 vCPUs, summing to 5.8 min.", "PBEsol single point, 20 runs (20 atoms): from 7 s (120 k-points) to 22 s (144 k-points) on 16 vCPUs, summing to 4.0 min.", "PBEsol relaxation (5 atoms, 500 k-points, 4 steps): 4 s on 4 vCPUs (AMD EPYC).", "The learned potential PET-OMAD, relaxation, and quasi-harmonic phonons in supercells (5-atom unit cell): 27 s on 4 vCPUs (Intel Xeon).", "The learned potential PET-MAD, relaxation, and quasi-harmonic phonons in supercells (5-atom unit cell): 48 s on 4 vCPUs (Intel Xeon).", "The learned potential PET-OMat, relaxation, and quasi-harmonic phonons in supercells (5-atom unit cell): 27 s on 4 vCPUs (Intel Xeon).", "The learned potential PET-MAD, search for soft phonons and shears in small supercells, with nothing relaxed (5-atom unit cell, 13 irreducible q-points): 34 s on 4 vCPUs (Intel Xeon).", "The learned potential PET-OMat, search for soft phonons and shears in small supercells, with nothing relaxed (5-atom unit cell, 13 irreducible q-points): 22 s on 4 vCPUs (Intel Xeon).", "Together these used 98 vCPU-minutes."]}}